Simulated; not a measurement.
{"formula": "Ba3Pt2Zn2", "space_group": "Immm", "property": "orbital make-up of the electronic states", "method": {"name": "r²SCAN, with Löwdin's projections of the states", "program": "our DFT code", "known_error": "In our tests on 61 crystals, our DFT code and VASP agreed within 0.05 eV on a centre and 1 point on a share nine times in ten, but another choice of orbitals often changes a share by 10 to 60% of itself, and typically moves a centre by 0.1 eV, or by 0.3 for an early metal's d and 0.7 for a metal's p."}, "notes": ["Our DFT code projects the states on free atoms' orbitals, made orthogonal by Löwdin's method, and our own script averages over energy, so counts and shares are approximate.", "A shell's centre is the mean energy of the middle 80% of its filled states, over all its element's atoms, and its marks are the means around their 10% and 90% points. Its count includes its share of the bonds, so a formally empty shell has one too.", "In our tests against measurement (in arXiv:1505.05245 and arXiv:2007.11150), r²SCAN put the d states of Zn and Cd 1.6 to 3.2 eV too high.", "Energies are from the Fermi level, and states are counted down to −12 eV, or −17 for Ba 5p and Zn 3d. A shell may have gaps between its marks, so its centre is a mean and needn't be a level. Weight in a distant band can pull a mark far out, and the centre too.", "Densities of states are of both spins, and are converged to about 5%, except beside narrow peaks and in dips. Those at the Fermi level are averaged over about 0.1 eV, so beside a steep edge they take in its tail.", "The empty d shell of Ba is projected on for the shares, and not for the counts.", "The d shell of Ba is wide enough to take in part of the neighbours' states, so its weight at the Fermi level can be too high.", "These states are calculated without spin–orbit coupling, which would split Ba 5p and Pt 5d."], "caution": "Some of these results are doubtful; see the notes after them.", "values": {"filled_shells": {"Ba 5p": {"electrons_per_atom": 6.0, "centre_eV": -14.03, "lower_mark_eV": -14.4, "upper_mark_eV": -13.8}, "Pt 5d": {"electrons_per_atom": 9.5, "centre_eV": -2.82, "lower_mark_eV": -3.5, "upper_mark_eV": -2.3}, "Zn 3d": {"electrons_per_atom": 10.0, "centre_eV": -7.48, "lower_mark_eV": -7.7, "upper_mark_eV": -7.3}}, "states_at_the_fermi_level_per_eV_per_atom": 0.6, "mean_states_per_eV_per_atom_in_ranges_from_the_fermi_level": {"−1.5 to 0 eV": 0.35, "−0.3 to 0 eV": 0.46, "0 to 0.3 eV": 0.67, "0 to 1.5 eV": 0.9}, "shares_at_the_fermi_level_percent": {"Ba 5d": 54, "Pt 5d": 7, "the rest": 40}, "states_at_the_fermi_level_per_eV_per_atom_of_its_element": {"Ba 5d": 0.75, "Pt 5d": 0.14, "Zn 3d": 0.006}}, "structure": {"cell": {"a": 4.443, "b": 4.64, "c": 19.725}, "sites": [["Ba", "2a", 0, 0, 0], ["Ba", "4j", 0.5, 0, 0.1868], ["Pt", "4j", 0.5, 0, 0.3658], ["Zn", "4i", 0, 0, 0.4326]], "relaxed_in": "r²SCAN", "starting_structure": "a calculated one from the Alexandria database"}, "ground_state": {"method": "r²SCAN", "program": "our DFT code", "energy_above_hull_meV_per_atom": 38, "magnetic_order": "none"}, "notes_on_the_results": {"notes": ["Within 1.5 eV of the Fermi level the density of states, per eV and atom and averaged over about 0.1 eV, is highest (1.18) at +1.10 eV. Within 1.5 eV of the Fermi level it is lowest (0.15) at the lower end of that range.", "The rest of the states lies in shells that aren't named, such as most elements' outer s, or in no orbital, as between the atoms. At the Fermi level it is so large that the named shells are a poor description. Most metals' empty p shells aren't projected on, so their neighbours' counts and shares take in part of that weight."]}, "run_times": {"this_property": ["Our DFT code, r²SCAN single point with density of states, 2 runs (7 atoms, 8×8×8 k-mesh, 15×15×15 k-mesh for the density of states): 34 to 39 s each on 16 vCPUs (AMD EPYC).", "Of these, the runs added for the analysis of the shells (methods run: r²SCAN) used 10 vCPU-minutes.", "Of these, the runs added for the analysis of the Fermi level (methods run: r²SCAN) used 9.1 vCPU-minutes.", "A calculation may also rest on runs that weren't added for it."]}}